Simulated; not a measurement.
{"material": "amorphous Al₈₄Ta₁₆ oxide", "family": "optical oxide films and glasses", "design": {"base": "Al", "second": "Ta", "second_percent": 16, "third": null, "third_percent": 0, "fourth": null, "fourth_percent": 0}, "nominal_atomic_percent": {"Al": 31.58, "O": 62.41, "Ta": 6.02}, "method": "One cell of this glass, which learned potentials quenched from the melt and DFT then relaxed. One cell's values scatter about the glass's. Springs kept the hot anions from pairing. So fast a quench leaves more disorder than a real glass has, and the composition may really crystallise or unmix. VASP then calculated the cells in r²SCAN+rVV10 at one k-point, without spin. A cell counts as relaxed if no force is over 0.15 eV/Å. A learned potential proposes how the ions follow a strain or a field, and directions in which it slides are pinned. That can leave one cell's modulus a fifth too high. The moduli are Voigt's averages, an upper bound. Neighbours are counted within 1.32 times the cation's usual distance to its three nearest anions, and their means are over the cations. The mean bond length averages each kind of bond's median. The formation energy is from the elements' crystals and molecules, whose runs had their own cutoff and k-meshes, with no correction. The electrons' responses are plain r²SCAN's. The spectrum is of independent electrons on a finer mesh, with the empty bands raised by HSE06's shift. Tauc's line is fitted where α is 30,000 to 200,000 per cm, and no gap is given where it ends well below the cells' lowest transitions. The index is at 633 nm, from ε∞ in a finite field, with that spectrum's dispersion.", "check_against_measurements": {"summary": "Against measurements on dense films and bulk glasses of oxides and oxynitrides, this method's mean error, and its root-mean-square error in a change, were: density 1% low and 5% (45 cases); Young's modulus 18% low and 21% (29 cases); index 1% high and 3% (34 cases); dielectric constant κ 3% low and 37% (76 cases); Tauc gap 13% low and 23% (31 cases, and 1 with no value). Over amorphous materials of all sorts, they were 1% high and 2% for 50 bond lengths, and 1% high and 13% for 53 coordination numbers. No formation energy or thermal conductivity was compared.", "properties": {"density": {"bar": "met", "least_change_taken_as_resolved": "12%"}, "Young's modulus": {"bar": "missed, with an error in a change of 21% (23% among films), against a bar of 11% and 64% for predicting no change", "least_change_taken_as_resolved": "26%"}, "refractive index": {"bar": "missed, with an error in a change of 4.1% among films, against a bar of 3.5% and 19% for predicting no change", "least_change_taken_as_resolved": "7%"}, "dielectric constant κ": {"bar": "missed, with an error in a change of 37% (45% among films), against a bar of 15% and 90% for predicting no change", "least_change_taken_as_resolved": "57%"}, "Tauc gap": {"bar": "missed, with an error in a change of 23%, against a bar of 9% and 39% for predicting no change", "least_change_taken_as_resolved": "26%"}, "mean bond length": {"bar": "missed, with an error in a change of 2.7% among films, against a bar of 2% and 22% for predicting no change", "least_change_taken_as_resolved": "4%"}, "mean coordination number": {"bar": "missed, with an error in a change of 13% (15% among films), against a bar of 10% and 69% for predicting no change", "least_change_taken_as_resolved": "17%"}}}, "atoms_in_the_cell": {"Al": 32, "O": 63, "Ta": 6}, "density_g_per_cm3": 4.549, "youngs_modulus_gpa": 154.061, "mean_coordination": 5.0, "mean_bond_length_angstrom": 1.86, "formation_energy_ev_per_atom": -3.172, "bulk_modulus_gpa": 110.922, "shear_modulus_gpa": 60.725, "failures": [], "structure_from_the_learned_potential": {"cubic_cell_side_angstrom": 10.296, "positions_angstrom": {"Al": [[9.689, 2.116, 2.114], [1.623, 0.839, 4.087], [8.766, 5.178, 1.754], [8.369, 5.268, 5.453], [2.238, 3.085, 1.948], [6.209, 6.868, 0.663], [6.727, 10.267, 9.844], [1.051, 7.569, 1.989], [7.835, 7.776, 8.552], [5.897, 7.585, 5.22], [7.15, 2.174, 7.103], [5.009, 6.789, 8.182], [4.233, 8.427, 2.699], [3.919, 8.843, 10.261], [7.713, 9.92, 5.948], [0.35, 4.773, 3.503], [0.72, 1.923, 9.543], [5.277, 0.986, 2.058], [4.921, 3.826, 8.621], [4.897, 4.212, 1.987], [5.308, 0.532, 4.665], [2.966, 3.063, 4.953], [3.332, 5.753, 0.309], [3.983, 1.84, 7.095], [5.279, 9.57, 7.384], [2.209, 4.565, 7.857], [7.37, 2.962, 3.594], [8.655, 8.36, 1.095], [1.918, 9.825, 7.328], [5.799, 4.477, 5.914], [9.284, 10.138, 3.337], [3.67, 1.686, 0.104]], "O": [[7.179, 1.287, 8.759], [0.087, 8.3, 0.605], [9.84, 4.157, 6.345], [8.876, 4.655, 3.754], [0.941, 5.798, 8.174], [3.866, 7.169, 9.471], [8.623, 1.271, 6.454], [5.304, 8.259, 1.273], [5.323, 9.456, 9.121], [8.909, 4.641, 10.172], [7.848, 6.707, 1.37], [4.15, 2.14, 8.85], [6.468, 6.893, 9.201], [4.42, 2.546, 1.47], [0.866, 0.953, 7.992], [8.206, 3.323, 1.714], [3.992, 1.604, 5.334], [0.923, 2.012, 5.294], [6.113, 1.605, 3.54], [9.178, 9.532, 5.056], [7.425, 8.822, 7.258], [9.597, 1.769, 0.263], [6.424, 9.203, 4.798], [6.224, 3.726, 9.813], [6.656, 1.183, 0.839], [1.675, 6.434, 0.221], [6.656, 6.017, 5.251], [2.77, 8.07, 1.811], [2.625, 2.172, 3.401], [1.672, 9.842, 5.35], [6.156, 0.614, 6.414], [3.071, 4.649, 1.856], [3.349, 4.568, 9.231], [9.529, 6.713, 5.349], [8.433, 3.167, 8.207], [0.855, 8.352, 7.195], [0.189, 8.571, 3.258], [5.004, 7.904, 6.784], [2.753, 3.211, 6.801], [4.464, 7.273, 4.116], [5.514, 2.953, 7.098], [4.44, 10.074, 3.272], [7.897, 8.968, 9.916], [5.249, 5.223, 7.498], [2.009, 2.147, 0.406], [8.684, 1.656, 3.522], [7.295, 3.502, 5.504], [2.19, 9.092, 9.204], [6.236, 4.208, 3.011], [1.76, 7.12, 4.351], [8.094, 5.697, 7.294], [3.632, 0.043, 7.276], [8.156, 9.482, 2.25], [9.369, 7.033, 8.951], [4.059, 0.161, 0.771], [2.893, 5.975, 6.723], [5.048, 5.611, 0.924], [4.284, 4.384, 4.884], [0.479, 0.723, 2.748], [1.83, 4.554, 4.484], [0.668, 3.378, 8.465], [0.54, 3.455, 2.307], [0.087, 6.032, 2.277]], "Ta": [[9.432, 4.996, 8.343], [0.95, 7.577, 9.223], [0.321, 8.182, 5.181], [7.739, 2.731, 10.123], [10.185, 2.328, 6.756], [3.119, 5.995, 4.944]]}}, "structure_relaxed_by_dft": {"cubic_cell_side_angstrom": 10.258, "positions_angstrom": {"Al": [[9.654, 2.097, 2.107], [1.66, 0.812, 4.048], [8.71, 5.144, 1.753], [8.337, 5.234, 5.445], [2.218, 3.095, 1.942], [6.184, 6.85, 0.661], [6.694, 10.209, 9.817], [1.058, 7.525, 1.979], [7.799, 7.716, 8.506], [5.879, 7.553, 5.184], [7.138, 2.17, 7.075], [4.963, 6.762, 8.142], [4.223, 8.41, 2.68], [3.875, 8.821, 10.228], [7.693, 9.886, 5.922], [0.333, 4.767, 3.499], [0.717, 1.913, 9.508], [5.253, 1.0, 2.061], [4.902, 3.808, 8.592], [4.88, 4.214, 1.993], [5.292, 0.54, 4.652], [2.931, 3.037, 4.934], [3.307, 5.734, 0.317], [3.976, 1.818, 7.067], [5.29, 9.523, 7.35], [2.203, 4.552, 7.822], [7.36, 2.969, 3.577], [8.619, 8.326, 1.1], [1.924, 9.779, 7.309], [5.775, 4.45, 5.893], [9.265, 10.093, 3.322], [3.654, 1.688, 0.11]], "O": [[7.157, 1.269, 8.73], [0.087, 8.287, 0.605], [9.818, 4.154, 6.328], [8.823, 4.615, 3.742], [0.95, 5.777, 8.171], [3.806, 7.147, 9.42], [8.609, 1.258, 6.431], [5.294, 8.243, 1.261], [5.289, 9.417, 9.089], [8.873, 4.611, 10.151], [7.81, 6.683, 1.368], [4.136, 2.124, 8.816], [6.42, 6.86, 9.161], [4.411, 2.558, 1.459], [0.885, 0.958, 7.953], [8.159, 3.285, 1.722], [3.966, 1.591, 5.31], [0.954, 1.994, 5.252], [6.093, 1.622, 3.531], [9.155, 9.479, 5.04], [7.374, 8.801, 7.241], [9.559, 1.749, 0.26], [6.409, 9.17, 4.773], [6.191, 3.722, 9.794], [6.628, 1.173, 0.84], [1.649, 6.403, 0.274], [6.63, 5.986, 5.231], [2.767, 8.074, 1.778], [2.628, 2.168, 3.369], [1.691, 9.783, 5.324], [6.141, 0.624, 6.381], [3.055, 4.656, 1.88], [3.333, 4.547, 9.205], [9.52, 6.652, 5.316], [8.383, 3.166, 8.173], [0.85, 8.317, 7.181], [0.185, 8.546, 3.231], [4.982, 7.866, 6.741], [2.735, 3.193, 6.784], [4.458, 7.243, 4.074], [5.497, 2.935, 7.071], [4.418, 10.048, 3.269], [7.863, 8.913, 9.875], [5.213, 5.199, 7.464], [1.999, 2.165, 0.403], [8.666, 1.64, 3.532], [7.28, 3.487, 5.499], [2.188, 9.092, 9.18], [6.223, 4.228, 3.011], [1.755, 7.08, 4.259], [8.061, 5.708, 7.271], [3.636, 0.027, 7.239], [8.117, 9.461, 2.24], [9.337, 6.996, 8.936], [4.04, 0.17, 0.784], [2.871, 5.964, 6.68], [5.017, 5.605, 0.924], [4.26, 4.351, 4.86], [0.496, 0.717, 2.72], [1.81, 4.525, 4.467], [0.654, 3.368, 8.433], [0.524, 3.451, 2.302], [0.055, 6.016, 2.274]], "Ta": [[9.396, 4.979, 8.325], [0.955, 7.556, 9.211], [0.338, 8.137, 5.151], [7.698, 2.706, 10.088], [10.174, 2.315, 6.716], [3.113, 5.96, 4.896]]}}, "run_times": ["melt and quench on the learned potential PET-MAD-S 1.6 (with VASP's single points, to correct its pressure), 6 runs (101 atoms): 4,633 to 6,693 s each on 4 vCPUs (AMD EPYC).", "r²SCAN+rVV10 relaxation in VASP, 6 runs (101 atoms): 295 to 551 s each on 16 vCPUs (AMD EPYC).", "r²SCAN response to a field in VASP, 4 runs (101 atoms): 773 to 1,557 s each on 16 vCPUs (AMD EPYC, Intel Xeon).", "r²SCAN+rVV10 force constants in VASP, 4 runs (101 atoms): 485 to 791 s each on 16 vCPUs (AMD EPYC).", "r²SCAN+rVV10 elastic constants in VASP, 6 runs (101 atoms): 489 to 1,296 s each on 16 vCPUs (AMD EPYC, Intel Xeon).", "HSE06 levels in VASP, 4 runs (101 atoms): 134 to 227 s each on 16 vCPUs (AMD EPYC, Intel Xeon).", "r²SCAN optical spectrum in VASP, 4 runs (101 atoms): 430 to 636 s each on 16 vCPUs (AMD EPYC)."]}